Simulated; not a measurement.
{"material": "amorphous Sr₀.₇Ta₀.₃O₁.₄₅ on 4H-SiC", "family": "amorphous insulators on GaN and silicon carbide", "design": {"channel": "4H-SiC", "host": "Sr", "guest": "Ta", "share": 0.3, "nitrogen": 0}, "what": "one periodic stack of amorphous Sr₀.₇Ta₀.₃O₁.₄₅ and 4H-SiC(0001), with two interfaces", "formula": "Sr28Ta12C120H24O70Si120", "method": "Quenched from the melt with the learned potential PET-MAD, and partly relaxed in r²SCAN with the channel's inner planes held. The barriers use this stack's line-up, HSE06 edges for the channel, and dielectric-dependent PBE0 edges for the vibrating glass. The channel is two mirrored halves, whose backs are capped with hydrogen and face each other across a gap.", "check_against_measurements": {"summary": "Barriers for holes were compared with 18 photoemission values from three groups, mostly of simple oxides on GaN. A change of insulator within one group's values was 0.63 eV off, against 1.03 eV for predicting no change, but among the metal oxides alone it was hardly better than predicting no change. Barriers for electrons failed the same check (1.6 eV off, no better than no change), and oxynitrides, the interface's own dipole and the other properties are unchecked.", "properties": {"barrier for holes": {"bar": "missed, with an error in a change of 0.63 eV, where 0.5 was allowed and predicting no change gives 1.03", "least_change_taken_as_resolved": "0.65 eV"}}, "failed": {"barrier for electrons": "an error in a change of 1.63 eV, against a bar of 0.50 and 1.60 for predicting no change"}}, "known_limit": "Against 12 measured cases on GaN and SiC, ten of this method's conduction edges were within about 0.8 eV, as often high as low. MgO's was about 3 eV too low, and that of an oxide of Al and Ti 1.5 eV too high. So a change in the barrier for electrons between insulators was no better than predicting none.", "caveats": ["By our own rule, a cell is partly crystallised if its cations' strongest Bragg peak is over half a perfect crystal's. Glassy ones have 0.15 to 0.4 of it, and some lie between.", "The hybrid's gaps of these glasses can miss those of real films by about 2 eV either way. Silica's is 9.9 eV against a measured 8.9 (Afanas'ev and Stesmans, 2000), and MgO's barriers on GaN are 2.3 eV for holes and 0.1 for electrons, against a measured 1.2 and 2.8 (Supardan and colleagues, 2019)."], "quench_ps": 13.8, "partly_crystallised": false, "strongest_bragg_peak_of_the_cations": 0.281, "barriers_ev": {"electrons": -0.112, "holes": 2.47}, "r2scan_gap_at_one_k_point_ev": 1.231, "largest_force_left_ev_angstrom": 0.198, "structure_from_learned_potential": {"lattice_angstrom": [[9.228, 5.328, 0.0], [-9.228, 5.328, 0.0], [0.0, 0.0, 50.463]], "sites_fractional": [["Si", 0.9996, 0.5087, 0.5446], ["Si", 0.1737, 0.8372, 0.5449], ["Si", 0.004, 0.0018, 0.5434], ["Si", 0.1649, 0.3362, 0.5431], ["Si", 0.3303, 0.6646, 0.5424], ["Si", 0.3322, 0.1683, 0.5437], ["Si", 0.4924, 0.4982, 0.5431], ["Si", 0.6635, 0.8306, 0.5325], ["Si", 0.5087, 0.0013, 0.5444], ["Si", 0.6654, 0.3334, 0.5458], ["Si", 0.8275, 0.6678, 0.5445], ["Si", 0.8345, 0.1749, 0.5444], ["C", 0.1682, 0.6703, 0.5306], ["C", 0.3393, 0.0038, 0.5316], ["C", 0.1655, 0.1684, 0.5305], ["C", 0.3299, 0.4996, 0.5297], ["C", 0.4969, 0.8318, 0.5295], ["C", 0.4989, 0.3344, 0.5315], ["C", 0.662, 0.6627, 0.5295], ["C", 0.8331, 0.0008, 0.5314], ["C", 0.6682, 0.1694, 0.531], ["C", 0.8296, 0.5022, 0.5316], ["C", 0.0007, 0.8335, 0.5319], ["C", 0.0001, 0.3382, 0.5311], ["Si", 0.1662, 0.6669, 0.4935], ["Si", 0.3347, 0.0012, 0.494], ["Si", 0.1669, 0.167, 0.4933], ["Si", 0.3319, 0.4991, 0.4929], ["Si", 0.4979, 0.8331, 0.492], ["Si", 0.4998, 0.3329, 0.4939], ["Si", 0.6659, 0.6643, 0.492], ["Si", 0.8347, 0.0017, 0.4926], ["Si", 0.6669, 0.1683, 0.4938], ["Si", 0.8327, 0.5001, 0.4942], ["Si", 0.0009, 0.833, 0.494], ["Si", 0.9998, 0.3349, 0.4938], ["C", 0.1667, 0.5, 0.4808], ["C", 0.3333, 0.8333, 0.4808], ["C", 0.1667, 1.0, 0.4808], ["C", 0.3333, 0.3333, 0.4808], ["C", 0.5, 0.6667, 0.4808], ["C", 0.5, 0.1667, 0.4808], ["C", 0.6667, 0.5, 0.4808], ["C", 0.8333, 0.8333, 0.4808], ["C", 0.6667, 1.0, 0.4808], ["C", 0.8333, 0.3333, 0.4808], ["C", 0.0, 0.6667, 0.4808], ["C", 0.0, 0.1667, 0.4808], ["Si", 0.1667, 0.5, 0.4433], ["Si", 0.3333, 0.8333, 0.4433], ["Si", 0.1667, 1.0, 0.4433], ["Si", 0.3333, 0.3333, 0.4433], ["Si", 0.5, 0.6667, 0.4433], ["Si", 0.5, 0.1667, 0.4433], ["Si", 0.6667, 0.5, 0.4433], ["Si", 0.8333, 0.8333, 0.4433], ["Si", 0.6667, 1.0, 0.4433], ["Si", 0.8333, 0.3333, 0.4433], ["Si", 0.0, 0.6667, 0.4433], ["Si", 0.0, 0.1667, 0.4433], ["C", 0.1667, 0.6667, 0.4308], ["C", 0.3333, 0.0, 0.4308], ["C", 0.1667, 0.1667, 0.4308], ["C", 0.3333, 0.5, 0.4308], ["C", 0.5, 0.8333, 0.4308], ["C", 0.5, 0.3333, 0.4308], ["C", 0.6667, 0.6667, 0.4308], ["C", 0.8333, 0.0, 0.4308], ["C", 0.6667, 0.1667, 0.4308], ["C", 0.8333, 0.5, 0.4308], ["C", 0.0, 0.8333, 0.4308], ["C", 0.0, 0.3333, 0.4308], ["Si", 0.1667, 0.6667, 0.3934], ["Si", 0.3333, 0.0, 0.3934], ["Si", 0.1667, 0.1667, 0.3934], ["Si", 0.3333, 0.5, 0.3934], ["Si", 0.5, 0.8333, 0.3934], ["Si", 0.5, 0.3333, 0.3934], ["Si", 0.6667, 0.6667, 0.3934], ["Si", 0.8333, 0.0, 0.3934], ["Si", 0.6667, 0.1667, 0.3934], ["Si", 0.8333, 0.5, 0.3934], ["Si", 0.0, 0.8333, 0.3934], ["Si", 0.0, 0.3333, 0.3934], ["C", 1.0, 0.5, 0.381], ["C", 0.1667, 0.8333, 0.381], ["C", 0.0, 0.0, 0.381], ["C", 0.1667, 0.3333, 0.381], ["C", 0.3333, 0.6667, 0.381], ["C", 0.3333, 0.1667, 0.381], ["C", 0.5, 0.5, 0.381], ["C", 0.6667, 0.8333, 0.381], ["C", 0.5, 1.0, 0.381], ["C", 0.6667, 0.3333, 0.381], ["C", 0.8333, 0.6667, 0.381], ["C", 0.8333, 0.1667, 0.381], ["Si", 1.0, 0.5, 0.3435], ["Si", 0.1667, 0.8333, 0.3435], ["Si", 0.0, 0.0, 0.3435], ["Si", 0.1667, 0.3333, 0.3435], ["Si", 0.3333, 0.6667, 0.3435], ["Si", 0.3333, 0.1667, 0.3435], ["Si", 0.5, 0.5, 0.3435], ["Si", 0.6667, 0.8333, 0.3435], ["Si", 0.5, 1.0, 0.3435], ["Si", 0.6667, 0.3333, 0.3435], ["Si", 0.8333, 0.6667, 0.3435], ["Si", 0.8333, 0.1667, 0.3435], ["C", 0.1667, 0.6667, 0.331], ["C", 0.3333, 0.0, 0.331], ["C", 0.1667, 0.1667, 0.331], ["C", 0.3333, 0.5, 0.331], ["C", 0.5, 0.8333, 0.331], ["C", 0.5, 0.3333, 0.331], ["C", 0.6667, 0.6667, 0.331], ["C", 0.8333, 0.0, 0.331], ["C", 0.6667, 0.1667, 0.331], ["C", 0.8333, 0.5, 0.331], ["C", 0.0, 0.8333, 0.331], ["C", 0.0, 0.3333, 0.331], ["H", 0.1667, 0.6667, 0.3098], ["H", 0.3333, 0.0, 0.3098], ["H", 0.1667, 0.1667, 0.3098], ["H", 0.3333, 0.5, 0.3098], ["H", 0.5, 0.8333, 0.3098], ["H", 0.5, 0.3333, 0.3098], ["H", 0.6667, 0.6667, 0.3098], ["H", 0.8333, 0.0, 0.3098], ["H", 0.6667, 0.1667, 0.3098], ["H", 0.8333, 0.5, 0.3098], ["H", 0.0, 0.8333, 0.3098], ["H", 0.0, 0.3333, 0.3098], ["Si", 0.0002, 0.5007, 0.0079], ["Si", 0.1702, 0.8394, 0.9972], ["Si", 0.005, 0.0032, 0.9971], ["Si", 0.1667, 0.3333, 0.0013], ["Si", 0.336, 0.6655, 0.9987], ["Si", 0.3377, 0.1741, 0.9997], ["Si", 0.4962, 0.5009, 0.9994], ["Si", 0.6719, 0.836, 0.9972], ["Si", 0.5031, 0.0045, 0.9984], ["Si", 0.6639, 0.3309, 0.0014], ["Si", 0.837, 0.6676, 0.9972], ["Si", 0.8294, 0.1684, 0.9997], ["C", 0.1688, 0.6694, 0.0114], ["C", 0.3353, 0.0024, 0.0116], ["C", 0.1671, 0.1681, 0.0126], ["C", 0.3321, 0.5008, 0.0131], ["C", 0.5011, 0.8344, 0.011], ["C", 0.5026, 0.3392, 0.0133], ["C", 0.6685, 0.6667, 0.0108], ["C", 0.8367, 0.0037, 0.0111], ["C", 0.6658, 0.1665, 0.0135], ["C", 0.8332, 0.5006, 0.0128], ["C", 0.0016, 0.8344, 0.0108], ["C", 0.9992, 0.3328, 0.0132], ["Si", 0.1682, 0.6686, 0.0501], ["Si", 0.3335, 0.0004, 0.049], ["Si", 0.1666, 0.1662, 0.0496], ["Si", 0.3341, 0.5003, 0.05], ["Si", 0.5007, 0.8337, 0.0488], ["Si", 0.5, 0.3343, 0.05], ["Si", 0.6674, 0.6672, 0.0488], ["Si", 0.8337, 1.0, 0.0488], ["Si", 0.6655, 0.1654, 0.0501], ["Si", 0.8325, 0.5006, 0.0506], ["Si", 0.0002, 0.8343, 0.0486], ["Si", 0.9995, 0.3319, 0.0509], ["C", 0.1667, 0.5, 0.0623], ["C", 0.3333, 0.8333, 0.0623], ["C", 0.1667, 1.0, 0.0623], ["C", 0.3333, 0.3333, 0.0623], ["C", 0.5, 0.6667, 0.0623], ["C", 0.5, 0.1667, 0.0623], ["C", 0.6667, 0.5, 0.0623], ["C", 0.8333, 0.8333, 0.0623], ["C", 0.6667, 1.0, 0.0623], ["C", 0.8333, 0.3333, 0.0623], ["C", 0.0, 0.6667, 0.0623], ["C", 0.0, 0.1667, 0.0623], ["Si", 0.1667, 0.5, 0.0998], ["Si", 0.3333, 0.8333, 0.0998], ["Si", 0.1667, 1.0, 0.0998], ["Si", 0.3333, 0.3333, 0.0998], ["Si", 0.5, 0.6667, 0.0998], ["Si", 0.5, 0.1667, 0.0998], ["Si", 0.6667, 0.5, 0.0998], ["Si", 0.8333, 0.8333, 0.0998], ["Si", 0.6667, 1.0, 0.0998], ["Si", 0.8333, 0.3333, 0.0998], ["Si", 0.0, 0.6667, 0.0998], ["Si", 0.0, 0.1667, 0.0998], ["C", 0.1667, 0.6667, 0.1123], ["C", 0.3333, 0.0, 0.1123], ["C", 0.1667, 0.1667, 0.1123], ["C", 0.3333, 0.5, 0.1123], ["C", 0.5, 0.8333, 0.1123], ["C", 0.5, 0.3333, 0.1123], ["C", 0.6667, 0.6667, 0.1123], ["C", 0.8333, 0.0, 0.1123], ["C", 0.6667, 0.1667, 0.1123], ["C", 0.8333, 0.5, 0.1123], ["C", 0.0, 0.8333, 0.1123], ["C", 0.0, 0.3333, 0.1123], ["Si", 0.1667, 0.6667, 0.1497], ["Si", 0.3333, 0.0, 0.1497], ["Si", 0.1667, 0.1667, 0.1497], ["Si", 0.3333, 0.5, 0.1497], ["Si", 0.5, 0.8333, 0.1497], ["Si", 0.5, 0.3333, 0.1497], ["Si", 0.6667, 0.6667, 0.1497], ["Si", 0.8333, 0.0, 0.1497], ["Si", 0.6667, 0.1667, 0.1497], ["Si", 0.8333, 0.5, 0.1497], ["Si", 0.0, 0.8333, 0.1497], ["Si", 0.0, 0.3333, 0.1497], ["C", 1.0, 0.5, 0.1621], ["C", 0.1667, 0.8333, 0.1621], ["C", 0.0, 0.0, 0.1621], ["C", 0.1667, 0.3333, 0.1621], ["C", 0.3333, 0.6667, 0.1621], ["C", 0.3333, 0.1667, 0.1621], ["C", 0.5, 0.5, 0.1621], ["C", 0.6667, 0.8333, 0.1621], ["C", 0.5, 1.0, 0.1621], ["C", 0.6667, 0.3333, 0.1621], ["C", 0.8333, 0.6667, 0.1621], ["C", 0.8333, 0.1667, 0.1621], ["Si", 1.0, 0.5, 0.1996], ["Si", 0.1667, 0.8333, 0.1996], ["Si", 0.0, 0.0, 0.1996], ["Si", 0.1667, 0.3333, 0.1996], ["Si", 0.3333, 0.6667, 0.1996], ["Si", 0.3333, 0.1667, 0.1996], ["Si", 0.5, 0.5, 0.1996], ["Si", 0.6667, 0.8333, 0.1996], ["Si", 0.5, 1.0, 0.1996], ["Si", 0.6667, 0.3333, 0.1996], ["Si", 0.8333, 0.6667, 0.1996], ["Si", 0.8333, 0.1667, 0.1996], ["C", 0.1667, 0.6667, 0.2121], ["C", 0.3333, 0.0, 0.2121], ["C", 0.1667, 0.1667, 0.2121], ["C", 0.3333, 0.5, 0.2121], ["C", 0.5, 0.8333, 0.2121], ["C", 0.5, 0.3333, 0.2121], ["C", 0.6667, 0.6667, 0.2121], ["C", 0.8333, 0.0, 0.2121], ["C", 0.6667, 0.1667, 0.2121], ["C", 0.8333, 0.5, 0.2121], ["C", 0.0, 0.8333, 0.2121], ["C", 0.0, 0.3333, 0.2121], ["H", 0.1667, 0.6667, 0.2333], ["H", 0.3333, 0.0, 0.2333], ["H", 0.1667, 0.1667, 0.2333], ["H", 0.3333, 0.5, 0.2333], ["H", 0.5, 0.8333, 0.2333], ["H", 0.5, 0.3333, 0.2333], ["H", 0.6667, 0.6667, 0.2333], ["H", 0.8333, 0.0, 0.2333], ["H", 0.6667, 0.1667, 0.2333], ["H", 0.8333, 0.5, 0.2333], ["H", 0.0, 0.8333, 0.2333], ["H", 0.0, 0.3333, 0.2333], ["O", 0.8253, 0.5613, 0.8102], ["Ta", 0.2044, 0.2542, 0.7549], ["Ta", 0.6766, 0.1981, 0.9405], ["Sr", 0.6393, 0.4778, 0.9386], ["Sr", 0.563, 0.8128, 0.6567], ["Sr", 0.8726, 0.6467, 0.8569], ["O", 0.8058, 0.1487, 0.6613], ["Sr", 0.9659, 0.2952, 0.7027], ["O", 0.1172, 0.7986, 0.8378], ["O", 0.0167, 0.1572, 0.7397], ["O", 0.9046, 0.5816, 0.6383], ["Sr", 0.99, 0.7672, 0.605], ["Ta", 0.5465, 0.5809, 0.881], ["O", 0.7104, 0.0708, 0.9195], ["O", 0.8092, 0.3754, 0.9241], ["O", 0.8403, 0.1698, 0.5759], ["O", 0.3081, 0.1914, 0.7337], ["O", 0.9778, 0.3553, 0.8065], ["O", 0.0076, 0.0143, 0.5761], ["O", 0.1545, 0.3417, 0.9688], ["Sr", 0.276, 0.2442, 0.837], ["O", 0.3516, 0.199, 0.9689], ["O", 0.8637, 0.9299, 0.6839], ["O", 0.196, 0.5234, 0.6245], ["O", 0.6803, 0.8389, 0.9658], ["O", 0.6583, 0.9642, 0.7939], ["O", 0.1662, 0.5168, 0.6883], ["O", 0.5207, 0.7424, 0.751], ["O", 0.2504, 0.3017, 0.9215], ["O", 0.3127, 0.1659, 0.5762], ["Sr", 0.7449, 0.604, 0.671], ["O", 0.3397, 0.659, 0.5746], ["O", 0.0593, 0.753, 0.6999], ["Sr", 0.2523, 0.0512, 0.9356], ["O", 0.8428, 0.6431, 0.9657], ["O", 0.0017, 0.5273, 0.5759], ["Sr", 0.095, 0.0073, 0.7055], ["O", 0.6527, 0.4893, 0.8862], ["O", 0.4813, 0.5066, 0.5748], ["O", 0.4273, 0.938, 0.6514], ["O", 0.83, 0.1935, 0.9679], ["O", 0.1839, 0.5219, 0.9238], ["O", 0.3618, 0.7319, 0.8052], ["Sr", 0.7388, 0.9273, 0.5908], ["O", 0.6785, 0.7497, 0.864], ["Ta", 0.231, 0.8716, 0.8678], ["Ta", 0.9399, 0.667, 0.7291], ["O", 0.3926, 0.9207, 0.7588], ["O", 0.7371, 0.1527, 0.8482], ["Ta", 0.4824, 0.8396, 0.7779], ["O", 0.8031, 0.8933, 0.6334], ["O", 0.0962, 0.7847, 0.895], ["O", 0.3152, 0.3403, 0.6174], ["O", 0.7623, 0.5163, 0.7173], ["O", 0.6774, 0.2543, 0.7864], ["O", 0.5403, 0.6538, 0.6924], ["Sr", 0.2005, 0.5231, 0.8781], ["O", 0.9621, 0.4719, 0.8579], ["O", 0.9023, 0.8124, 0.7388], ["Sr", 0.0294, 0.6202, 0.939], ["O", 0.5237, 0.0234, 0.9661], ["Ta", 0.9267, 0.3011, 0.8416], ["Sr", 0.7315, 0.9102, 0.723], ["O", 0.3638, 0.8053, 0.8695], ["Sr", 0.0843, 0.6258, 0.8008], ["Sr", 0.614, 0.4624, 0.6093], ["Ta", 0.1634, 0.1628, 0.6018], ["Sr", 0.8442, 0.1817, 0.7727], ["Sr", 0.5277, 0.1771, 0.7476], ["O", 0.3279, 0.6484, 0.9666], ["O", 0.1959, 0.2171, 0.7904], ["Sr", 0.5844, 0.1688, 0.672], ["O", 0.3897, 0.485, 0.859], ["O", 0.7977, 0.6797, 0.5757], ["Sr", 0.3272, 0.4218, 0.6652], ["O", 0.495, 0.6319, 0.6227], ["O", 0.0958, 0.1869, 0.6744], ["Ta", 0.3316, 0.5244, 0.6011], ["O", 0.5307, 0.9793, 0.5753], ["O", 0.0089, 0.1712, 0.6208], ["O", 0.1897, 0.8477, 0.5765], ["O", 0.2759, 0.4464, 0.7459], ["Sr", 0.1457, 0.6713, 0.6578], ["O", 0.6658, 0.3265, 0.9697], ["O", 0.069, 0.2713, 0.8559], ["Sr", 0.9594, 0.1408, 0.9363], ["Sr", 0.5411, 0.5386, 0.7346], ["Ta", 0.296, 0.4594, 0.9427], ["Sr", 0.2744, 0.6555, 0.7259], ["Sr", 0.5841, 0.8905, 0.8417], ["O", 0.5154, 0.1811, 0.9213], ["Sr", 0.5169, 0.8363, 0.9368], ["O", 0.0451, 0.6129, 0.7518], ["O", 0.1774, 0.8344, 0.9653], ["O", 0.1653, 0.0237, 0.6229], ["Ta", 0.6492, 0.3956, 0.8017], ["O", 0.5442, 0.4113, 0.7739], ["O", 0.4672, 0.4955, 0.9669], ["Sr", 0.384, 0.0105, 0.6061], ["O", 0.658, 0.3259, 0.5777], ["O", 0.5565, 0.3667, 0.6581], ["O", 0.1758, 0.3423, 0.576], ["O", 0.3221, 0.0727, 0.8674], ["Sr", 0.5946, 0.2352, 0.8763], ["O", 0.477, 0.6003, 0.9143], ["O", 0.5407, 0.3286, 0.8326], ["Sr", 0.9284, 0.3631, 0.6094], ["O", 0.0226, 0.0137, 0.9654], ["O", 0.7153, 0.1394, 0.7252], ["Ta", 0.9197, 0.0651, 0.6545]]}, "structure_after_r2scan": {"lattice_angstrom": [[9.228, 5.328, 0.0], [-9.228, 5.328, 0.0], [0.0, 0.0, 50.463]], "sites_fractional": [["Si", 0.9985, 0.5076, 0.5443], ["Si", 0.1748, 0.8363, 0.5444], ["Si", 0.0033, 0.9996, 0.5428], ["Si", 0.1633, 0.3335, 0.5432], ["Si", 0.3293, 0.6624, 0.5425], ["Si", 0.3313, 0.1663, 0.5436], ["Si", 0.4917, 0.4968, 0.5432], ["Si", 0.6624, 0.8295, 0.5334], ["Si", 0.5086, 0.999, 0.5443], ["Si", 0.6648, 0.3306, 0.5457], ["Si", 0.8275, 0.6665, 0.5444], ["Si", 0.8328, 0.1704, 0.5438], ["C", 0.1676, 0.6686, 0.5306], ["C", 0.3395, 0.0031, 0.5316], ["C", 0.1652, 0.1671, 0.5305], ["C", 0.3291, 0.4975, 0.5299], ["C", 0.4957, 0.8294, 0.5295], ["C", 0.4986, 0.3332, 0.5318], ["C", 0.6616, 0.6622, 0.53], ["C", 0.8329, 0.9988, 0.531], ["C", 0.6676, 0.1677, 0.5308], ["C", 0.8287, 0.5005, 0.5316], ["C", 0.0007, 0.8318, 0.5319], ["C", 0.999, 0.3367, 0.5314], ["Si", 0.1663, 0.6666, 0.4935], ["Si", 0.3351, 0.0012, 0.4939], ["Si", 0.1669, 0.1668, 0.4933], ["Si", 0.3316, 0.4987, 0.493], ["Si", 0.4978, 0.8325, 0.492], ["Si", 0.4996, 0.3327, 0.494], ["Si", 0.6657, 0.6644, 0.4921], ["Si", 0.8342, 0.0008, 0.4924], ["Si", 0.6667, 0.168, 0.4937], ["Si", 0.8325, 0.4998, 0.4941], ["Si", 0.0009, 0.8325, 0.4939], ["Si", 0.9997, 0.3348, 0.4938], ["C", 0.1667, 0.5, 0.4808], ["C", 0.3333, 0.8333, 0.4808], ["C", 0.1667, 1.0, 0.4808], ["C", 0.3333, 0.3333, 0.4808], ["C", 0.5, 0.6667, 0.4808], ["C", 0.5, 0.1667, 0.4808], ["C", 0.6667, 0.5, 0.4808], ["C", 0.8333, 0.8333, 0.4808], ["C", 0.6667, 1.0, 0.4808], ["C", 0.8333, 0.3333, 0.4808], ["C", 0.0, 0.6667, 0.4808], ["C", 0.0, 0.1667, 0.4808], ["Si", 0.1667, 0.5, 0.4433], ["Si", 0.3333, 0.8333, 0.4433], ["Si", 0.1667, 1.0, 0.4433], ["Si", 0.3333, 0.3333, 0.4433], ["Si", 0.5, 0.6667, 0.4433], ["Si", 0.5, 0.1667, 0.4433], ["Si", 0.6667, 0.5, 0.4433], ["Si", 0.8333, 0.8333, 0.4433], ["Si", 0.6667, 1.0, 0.4433], ["Si", 0.8333, 0.3333, 0.4433], ["Si", 0.0, 0.6667, 0.4433], ["Si", 0.0, 0.1667, 0.4433], ["C", 0.1667, 0.6667, 0.4308], ["C", 0.3333, 0.0, 0.4308], ["C", 0.1667, 0.1667, 0.4308], ["C", 0.3333, 0.5, 0.4308], ["C", 0.5, 0.8333, 0.4308], ["C", 0.5, 0.3333, 0.4308], ["C", 0.6667, 0.6667, 0.4308], ["C", 0.8333, 0.0, 0.4308], ["C", 0.6667, 0.1667, 0.4308], ["C", 0.8333, 0.5, 0.4308], ["C", 0.0, 0.8333, 0.4308], ["C", 0.0, 0.3333, 0.4308], ["Si", 0.1667, 0.6667, 0.3934], ["Si", 0.3333, 0.0, 0.3934], ["Si", 0.1667, 0.1667, 0.3934], ["Si", 0.3333, 0.5, 0.3934], ["Si", 0.5, 0.8333, 0.3934], ["Si", 0.5, 0.3333, 0.3934], ["Si", 0.6667, 0.6667, 0.3934], ["Si", 0.8333, 0.0, 0.3934], ["Si", 0.6667, 0.1667, 0.3934], ["Si", 0.8333, 0.5, 0.3934], ["Si", 0.0, 0.8333, 0.3934], ["Si", 0.0, 0.3333, 0.3934], ["C", 1.0, 0.5, 0.381], ["C", 0.1667, 0.8333, 0.381], ["C", 0.0, 0.0, 0.381], ["C", 0.1667, 0.3333, 0.381], ["C", 0.3333, 0.6667, 0.381], ["C", 0.3333, 0.1667, 0.381], ["C", 0.5, 0.5, 0.381], ["C", 0.6667, 0.8333, 0.381], ["C", 0.5, 1.0, 0.381], ["C", 0.6667, 0.3333, 0.381], ["C", 0.8333, 0.6667, 0.381], ["C", 0.8333, 0.1667, 0.381], ["Si", 1.0, 0.5, 0.3435], ["Si", 0.1667, 0.8333, 0.3435], ["Si", 0.0, 0.0, 0.3435], ["Si", 0.1667, 0.3333, 0.3435], ["Si", 0.3333, 0.6667, 0.3435], ["Si", 0.3333, 0.1667, 0.3435], ["Si", 0.5, 0.5, 0.3435], ["Si", 0.6667, 0.8333, 0.3435], ["Si", 0.5, 1.0, 0.3435], ["Si", 0.6667, 0.3333, 0.3435], ["Si", 0.8333, 0.6667, 0.3435], ["Si", 0.8333, 0.1667, 0.3435], ["C", 0.1667, 0.6667, 0.331], ["C", 0.3333, 0.0, 0.331], ["C", 0.1667, 0.1667, 0.331], ["C", 0.3333, 0.5, 0.331], ["C", 0.5, 0.8333, 0.331], ["C", 0.5, 0.3333, 0.331], ["C", 0.6667, 0.6667, 0.331], ["C", 0.8333, 0.0, 0.331], ["C", 0.6667, 0.1667, 0.331], ["C", 0.8333, 0.5, 0.331], ["C", 0.0, 0.8333, 0.331], ["C", 0.0, 0.3333, 0.331], ["H", 0.1667, 0.6667, 0.3098], ["H", 0.3333, 0.0, 0.3098], ["H", 0.1667, 0.1667, 0.3098], ["H", 0.3333, 0.5, 0.3098], ["H", 0.5, 0.8333, 0.3098], ["H", 0.5, 0.3333, 0.3098], ["H", 0.6667, 0.6667, 0.3098], ["H", 0.8333, 0.0, 0.3098], ["H", 0.6667, 0.1667, 0.3098], ["H", 0.8333, 0.5, 0.3098], ["H", 0.0, 0.8333, 0.3098], ["H", 0.0, 0.3333, 0.3098], ["Si", 0.9996, 0.4997, 0.0082], ["Si", 0.1692, 0.837, 0.9977], ["Si", 0.0049, 0.0014, 0.9976], ["Si", 0.1656, 0.3328, 0.0018], ["Si", 0.3364, 0.6645, 0.0], ["Si", 0.3366, 0.1738, 0.9997], ["Si", 0.4961, 0.5, 0.9999], ["Si", 0.6711, 0.8354, 0.9972], ["Si", 0.5017, 0.0028, 0.9987], ["Si", 0.6638, 0.3296, 0.0019], ["Si", 0.8364, 0.6661, 0.9974], ["Si", 0.8288, 0.1665, 0.0002], ["C", 0.1687, 0.6683, 0.0117], ["C", 0.3345, 0.0021, 0.0114], ["C", 0.1666, 0.1675, 0.0126], ["C", 0.3319, 0.4989, 0.0135], ["C", 0.5014, 0.8343, 0.0112], ["C", 0.5022, 0.3379, 0.0132], ["C", 0.6681, 0.6665, 0.0106], ["C", 0.8365, 0.0022, 0.0111], ["C", 0.6651, 0.165, 0.0136], ["C", 0.8326, 0.4996, 0.0129], ["C", 0.001, 0.8329, 0.011], ["C", 0.9981, 0.3316, 0.0133], ["Si", 0.1677, 0.668, 0.0503], ["Si", 0.3333, 0.0005, 0.049], ["Si", 0.1666, 0.1662, 0.0496], ["Si", 0.334, 0.4997, 0.0503], ["Si", 0.5009, 0.8338, 0.049], ["Si", 0.4999, 0.3341, 0.05], ["Si", 0.6673, 0.6671, 0.0487], ["Si", 0.8335, 0.9997, 0.0489], ["Si", 0.6653, 0.165, 0.0502], ["Si", 0.8324, 0.5003, 0.0507], ["Si", 1.0, 0.8339, 0.0487], ["Si", 0.9992, 0.3318, 0.051], ["C", 0.1667, 0.5, 0.0623], ["C", 0.3333, 0.8333, 0.0623], ["C", 0.1667, 1.0, 0.0623], ["C", 0.3333, 0.3333, 0.0623], ["C", 0.5, 0.6667, 0.0623], ["C", 0.5, 0.1667, 0.0623], ["C", 0.6667, 0.5, 0.0623], ["C", 0.8333, 0.8333, 0.0623], ["C", 0.6667, 1.0, 0.0623], ["C", 0.8333, 0.3333, 0.0623], ["C", 0.0, 0.6667, 0.0623], ["C", 0.0, 0.1667, 0.0623], ["Si", 0.1667, 0.5, 0.0998], ["Si", 0.3333, 0.8333, 0.0998], ["Si", 0.1667, 1.0, 0.0998], ["Si", 0.3333, 0.3333, 0.0998], ["Si", 0.5, 0.6667, 0.0998], ["Si", 0.5, 0.1667, 0.0998], ["Si", 0.6667, 0.5, 0.0998], ["Si", 0.8333, 0.8333, 0.0998], ["Si", 0.6667, 1.0, 0.0998], ["Si", 0.8333, 0.3333, 0.0998], ["Si", 0.0, 0.6667, 0.0998], ["Si", 0.0, 0.1667, 0.0998], ["C", 0.1667, 0.6667, 0.1123], ["C", 0.3333, 0.0, 0.1123], ["C", 0.1667, 0.1667, 0.1123], ["C", 0.3333, 0.5, 0.1123], ["C", 0.5, 0.8333, 0.1123], ["C", 0.5, 0.3333, 0.1123], ["C", 0.6667, 0.6667, 0.1123], ["C", 0.8333, 0.0, 0.1123], ["C", 0.6667, 0.1667, 0.1123], ["C", 0.8333, 0.5, 0.1123], ["C", 0.0, 0.8333, 0.1123], ["C", 0.0, 0.3333, 0.1123], ["Si", 0.1667, 0.6667, 0.1497], ["Si", 0.3333, 0.0, 0.1497], ["Si", 0.1667, 0.1667, 0.1497], ["Si", 0.3333, 0.5, 0.1497], ["Si", 0.5, 0.8333, 0.1497], ["Si", 0.5, 0.3333, 0.1497], ["Si", 0.6667, 0.6667, 0.1497], ["Si", 0.8333, 0.0, 0.1497], ["Si", 0.6667, 0.1667, 0.1497], ["Si", 0.8333, 0.5, 0.1497], ["Si", 0.0, 0.8333, 0.1497], ["Si", 0.0, 0.3333, 0.1497], ["C", 1.0, 0.5, 0.1621], ["C", 0.1667, 0.8333, 0.1621], ["C", 0.0, 0.0, 0.1621], ["C", 0.1667, 0.3333, 0.1621], ["C", 0.3333, 0.6667, 0.1621], ["C", 0.3333, 0.1667, 0.1621], ["C", 0.5, 0.5, 0.1621], ["C", 0.6667, 0.8333, 0.1621], ["C", 0.5, 1.0, 0.1621], ["C", 0.6667, 0.3333, 0.1621], ["C", 0.8333, 0.6667, 0.1621], ["C", 0.8333, 0.1667, 0.1621], ["Si", 1.0, 0.5, 0.1996], ["Si", 0.1667, 0.8333, 0.1996], ["Si", 0.0, 0.0, 0.1996], ["Si", 0.1667, 0.3333, 0.1996], ["Si", 0.3333, 0.6667, 0.1996], ["Si", 0.3333, 0.1667, 0.1996], ["Si", 0.5, 0.5, 0.1996], ["Si", 0.6667, 0.8333, 0.1996], ["Si", 0.5, 1.0, 0.1996], ["Si", 0.6667, 0.3333, 0.1996], ["Si", 0.8333, 0.6667, 0.1996], ["Si", 0.8333, 0.1667, 0.1996], ["C", 0.1667, 0.6667, 0.2121], ["C", 0.3333, 0.0, 0.2121], ["C", 0.1667, 0.1667, 0.2121], ["C", 0.3333, 0.5, 0.2121], ["C", 0.5, 0.8333, 0.2121], ["C", 0.5, 0.3333, 0.2121], ["C", 0.6667, 0.6667, 0.2121], ["C", 0.8333, 0.0, 0.2121], ["C", 0.6667, 0.1667, 0.2121], ["C", 0.8333, 0.5, 0.2121], ["C", 0.0, 0.8333, 0.2121], ["C", 0.0, 0.3333, 0.2121], ["H", 0.1667, 0.6667, 0.2333], ["H", 0.3333, 0.0, 0.2333], ["H", 0.1667, 0.1667, 0.2333], ["H", 0.3333, 0.5, 0.2333], ["H", 0.5, 0.8333, 0.2333], ["H", 0.5, 0.3333, 0.2333], ["H", 0.6667, 0.6667, 0.2333], ["H", 0.8333, 0.0, 0.2333], ["H", 0.6667, 0.1667, 0.2333], ["H", 0.8333, 0.5, 0.2333], ["H", 0.0, 0.8333, 0.2333], ["H", 0.0, 0.3333, 0.2333], ["O", 0.8397, 0.5261, 0.8109], ["Ta", 0.2412, 0.2188, 0.7538], ["Ta", 0.6754, 0.1931, 0.9415], ["Sr", 0.6399, 0.4735, 0.9392], ["Sr", 0.5636, 0.8256, 0.6569], ["Sr", 0.8864, 0.6204, 0.8573], ["O", 0.8189, 0.1157, 0.6681], ["Sr", 0.9926, 0.2623, 0.7074], ["O", 0.1313, 0.7676, 0.8374], ["O", 0.0527, 0.1139, 0.7399], ["O", 0.8817, 0.5396, 0.6377], ["Sr", 0.9971, 0.7357, 0.6032], ["Ta", 0.5591, 0.5646, 0.8806], ["O", 0.701, 0.0641, 0.9189], ["O", 0.8152, 0.369, 0.9255], ["O", 0.8384, 0.1598, 0.5753], ["O", 0.3381, 0.1437, 0.7339], ["O", 0.9984, 0.3328, 0.8085], ["O", 0.0067, 0.0099, 0.5756], ["O", 0.1513, 0.3421, 0.969], ["Sr", 0.2901, 0.2202, 0.8371], ["O", 0.348, 0.1998, 0.9687], ["O", 0.8967, 0.9008, 0.6845], ["O", 0.1826, 0.5079, 0.6232], ["O", 0.6777, 0.84, 0.9655], ["O", 0.6752, 0.9272, 0.7963], ["O", 0.1729, 0.4886, 0.689], ["O", 0.5514, 0.6964, 0.7549], ["O", 0.2272, 0.3102, 0.9199], ["O", 0.3108, 0.1621, 0.5763], ["Sr", 0.7576, 0.6308, 0.6682], ["O", 0.335, 0.6535, 0.575], ["O", 0.0703, 0.7292, 0.6981], ["Sr", 0.2524, 0.0407, 0.9372], ["O", 0.8422, 0.6402, 0.9659], ["O", 0.9992, 0.5282, 0.5758], ["Sr", 0.1317, 0.9856, 0.7029], ["O", 0.6648, 0.473, 0.8862], ["O", 0.4789, 0.5037, 0.5753], ["O", 0.4811, 0.9936, 0.6496], ["O", 0.8272, 0.1873, 0.9681], ["O", 0.2174, 0.5576, 0.9247], ["O", 0.3728, 0.6976, 0.8048], ["Sr", 0.7518, 0.9249, 0.5922], ["O", 0.6919, 0.7324, 0.8636], ["Ta", 0.2405, 0.8449, 0.8678], ["Ta", 0.9471, 0.6178, 0.7256], ["O", 0.4266, 0.8789, 0.756], ["O", 0.7472, 0.1295, 0.8492], ["Ta", 0.5057, 0.7999, 0.7787], ["O", 0.7974, 0.8669, 0.6363], ["O", 0.0997, 0.7695, 0.8942], ["O", 0.3077, 0.3303, 0.6172], ["O", 0.7806, 0.4626, 0.7106], ["O", 0.6996, 0.2184, 0.7887], ["O", 0.5494, 0.6731, 0.6957], ["Sr", 0.2085, 0.4769, 0.8821], ["O", 0.9744, 0.4421, 0.8608], ["O", 0.8741, 0.7316, 0.7377], ["Sr", 0.0311, 0.6168, 0.9392], ["O", 0.52, 0.0189, 0.9662], ["Ta", 0.9386, 0.275, 0.8432], ["Sr", 0.7502, 0.8784, 0.7231], ["O", 0.3732, 0.7801, 0.8717], ["Sr", 0.0979, 0.5962, 0.7996], ["Sr", 0.617, 0.4639, 0.6084], ["Ta", 0.1583, 0.1508, 0.6015], ["Sr", 0.8744, 0.142, 0.7764], ["Sr", 0.5639, 0.1395, 0.7478], ["O", 0.3318, 0.6455, 0.9681], ["O", 0.2245, 0.1931, 0.7898], ["Sr", 0.634, 0.2256, 0.6681], ["O", 0.4019, 0.4596, 0.8591], ["O", 0.8006, 0.6767, 0.576], ["Sr", 0.3358, 0.409, 0.6642], ["O", 0.4818, 0.6255, 0.6244], ["O", 0.1137, 0.165, 0.6744], ["Ta", 0.3275, 0.5175, 0.6009], ["O", 0.5318, 0.976, 0.5751], ["O", 0.9963, 0.1475, 0.6214], ["O", 0.1945, 0.8475, 0.576], ["O", 0.3058, 0.4048, 0.7409], ["Sr", 0.1124, 0.6122, 0.659], ["O", 0.6641, 0.3224, 0.97], ["O", 0.0729, 0.2331, 0.8571], ["Sr", 0.9505, 0.1258, 0.9369], ["Sr", 0.5785, 0.5121, 0.7332], ["Ta", 0.2971, 0.4628, 0.9442], ["Sr", 0.3206, 0.6293, 0.7239], ["Sr", 0.5927, 0.8699, 0.8433], ["O", 0.5168, 0.1843, 0.9223], ["Sr", 0.5069, 0.8263, 0.9365], ["O", 0.0529, 0.572, 0.7494], ["O", 0.1777, 0.8295, 0.9657], ["O", 0.1598, 0.0114, 0.6227], ["Ta", 0.6661, 0.361, 0.8014], ["O", 0.5695, 0.3749, 0.7716], ["O", 0.4677, 0.4942, 0.967], ["Sr", 0.3925, 0.0161, 0.6053], ["O", 0.6579, 0.321, 0.5778], ["O", 0.5563, 0.3924, 0.6588], ["O", 0.1698, 0.3354, 0.5762], ["O", 0.3346, 0.0462, 0.8666], ["Sr", 0.6056, 0.2148, 0.8779], ["O", 0.4898, 0.5856, 0.9137], ["O", 0.5516, 0.2981, 0.8314], ["Sr", 0.9265, 0.348, 0.6064], ["O", 0.0239, 0.0098, 0.9658], ["O", 0.7642, 0.1114, 0.7331], ["Ta", 0.9327, 0.0413, 0.6561]]}, "definitions": "The barrier for holes is the channel's valence edge less the insulator's, and that for electrons is the insulator's conduction edge less the channel's. By our own rule, the glass's valence edge passes over one filled level for every 20 anions, which in oxides usually puts it 0.2 to 0.7 eV under the highest, and with nitrogen can put it further. Its conduction edge passes over up to as many empty levels that are spread over fewer than ten atoms.", "run_times": ["r²SCAN and HSE06 on the channel's crystal (8 atoms): 8 s on 16 vCPUs (Intel Xeon).", "melt, quench and vibrations of the glass with PET-MAD, 6 runs (98 atoms): 1,728 to 2,597 s each on 4 vCPUs (AMD EPYC).", "r²SCAN relaxation of the glass in the DFT code, 6 runs (98 atoms): 330 to 1,029 s each on 16 vCPUs (AMD EPYC, Intel Xeon).", "levels of the glass in the DFT code, once with HSE06 and twice with dielectric-dependent PBE0, 6 runs (98 atoms): 235 to 674 s each on 16 vCPUs (AMD EPYC, Intel Xeon).", "melt and quench of the insulator on the channel with PET-MAD, 10 runs (278 atoms): 995 to 1,863 s each on 16 vCPUs (AMD EPYC).", "r²SCAN relaxation of the stack in the DFT code, 10 runs (374 atoms): 281 to 1,014 s each on 16 vCPUs (AMD EPYC, Intel Xeon)."]}